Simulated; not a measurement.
{"formula": "AgAl3As2Se2", "space_group": "P-4m2", "property": "point defect", "of": {"defect": "As on Se's site"}, "method": {"name": "HSE06 supercell at one k-point, with the atoms held where r²SCAN left them after a search in PBEsol, and corrected for its size", "program": "VASP 6.6.1, with our DFT code for the band gap and the permittivities, our DFT code for the search for higher spins, and pydefect 0.10.1 for the correction", "known_error": "This sort of defect wasn't checked systematically, but donors' levels deeper than 0.1 eV were 0.3 eV from measured ones on average, and anion vacancies' 0.5 eV; it binds localised holes less deeply than our study in r²SCAN, by up to 2 eV in the widest gaps."}, "notes": ["Charges from +1 to −1 were calculated, in a supercell of 64 atoms whose images lie 11.3 Å apart. There, at one mean-value k-point, away from Γ, VASP relaxed nine defect structures with PBEsol, and then, with r²SCAN, the best at each charge that the defect held. A relaxation stops, often at its first step in the second functional, once it is predicted to gain under 4 meV more in the first or 8 meV in the second, and that gain is counted. One that runs out of steps may have up to 50 meV left. The size correction (after Kumagai and Oba) uses a static permittivity of 8.9 to 9.4 by axis.", "Only the nearest neighbours are listed, so longer bonds may be left out.", "The remaining notes are on the crystal's structure and ground state.", "r²SCAN puts Cu's and Ag's filled d levels too high, so such a compound's gap is typically 0.6 to 1.1 eV too narrow, and can close."], "values": {"host_band_gap_eV": 2.06, "stable_charges": [1, 0, -1], "transition_levels": [{"charges": "+1/0", "above_valence_band_eV": null, "below_conduction_band_eV": null}, {"charges": "0/-1", "above_valence_band_eV": 1.05, "below_conduction_band_eV": 1.01}]}, "structure": {"cell": {"a": 3.989, "c": 11.963}, "sites": [["Ag", "1a", 0, 0, 0], ["Al", "1d", 0, 0, 0.5], ["Al", "2f", 0.5, 0.5, 0.2622], ["As", "2g", 0, 0.5, 0.3806], ["Se", "2g", 0, 0.5, 0.8536]], "relaxed_in": "r²SCAN", "starting_structure": "a calculated one, made by putting other elements into a structure from the Materials Project or the Crystallography Open Database and relaxing it with the learned potential PET-OMat"}, "ground_state": {"method": "r²SCAN", "program": "our DFT code", "energy_above_hull_meV_per_atom": 18, "magnetic_order": "none"}, "notes_on_the_results": {"notes": ["VASP then ran HSE06 on four of the defect's structures and on the perfect cell, with the atoms held. Those are the states that were stable in r²SCAN or might become so, and the hybrid hasn't tested any other charge. The valence-band top is the perfect cell's highest level, moved by r²SCAN's step from its k-point to the true top, and the gap of 2.1 eV is HSE06's by our DFT code.", "As the Fermi level rises through the gap, the defect's charge goes from +1 to 0, then −1. (0/−1) lies 1.05 eV above the valence-band top and 1.01 eV below the conduction-band bottom.", "At a charge of −1, it has 2 Al at 2.38 Å and 2 Ag at 2.53 Å, where Se had 2 Al at 2.43 Å and 2 Ag at 2.65 Å. At a charge of 0, with one unpaired electron and 40% of the atoms' spin on one As, it has 2 Al at 2.43 Å and 2 Ag at 2.53 Å, where Se had 2 Al at 2.43 Å and 2 Ag at 2.65 Å. At a charge of +1, it has 2 Al at 2.45 Å and 2 Ag at 2.48 Å, where Se had 2 Al at 2.43 Å and 2 Ag at 2.65 Å.", "Where a closed shell's last filled and first empty orbitals lay close in energy and were at least partly localised, our DFT code relaxed it in r²SCAN both without spin and as a triplet. For the charge of +1, where they lay 0.23 eV apart, the triplet puts a hole into the valence band, and so isn't counted as a state of the defect; its total energy is 0.24 eV higher than the closed shell's. Our DFT code then ran HSE06 on both spins, each held at its own structure in r²SCAN. In HSE06 the triplet at +1 puts a carrier into a band. At the closed shell's structure instead, the triplet puts a carrier into a band. No state with opposed spins and no net moment was sought.", "With self-interaction taken out, the study in r²SCAN traps a hole 1.15 eV from the valence-band top, at a charge of 0. Methods can differ by half an eV or more on such a carrier, even on one structure.", "With two or more holes, this defect may have a lower structure than the search found, since the atoms around it can then bond or move in more ways than were tried. So the values that this is likeliest to change aren't given, and the others are for the structures that were found."]}, "run_times": {"this_property": ["Our DFT code, r²SCAN single point (8 atoms, 50 k-points): 8 s on 4 vCPUs (AMD EPYC).", "Our DFT code, HSE06 single point with band energies (8 atoms, 50 k-points, bands at 2 k-points): 29 s on 16 vCPUs (AMD EPYC).", "Our DFT code, r²SCAN single point with band energies (8 atoms, 150 k-points, bands at 4 k-points): 11 s on 4 vCPUs (AMD EPYC).", "Our DFT code, r²SCAN DFPT Γ-point phonons, permittivity and Born charges with their ground state (8 atoms, 100 k-points, further k-points of its own for the field's response): 30 s on 16 vCPUs (AMD EPYC).", "pydefect, finite-size charge corrections, 18 runs: 2 to 4 s each on 4 vCPUs, summing to 50 s.", "Our DFT code, r²SCAN relaxation of a supercell's atoms, to compare its spins, 2 runs (64 atoms, 1 k-point): 92 s (1 step) and 8.4 min (spin-polarised, 4 steps) on 4 vCPUs (Intel Xeon).", "Our DFT code, HSE06 single point of a supercell, to compare its spins, 3 runs (64 atoms, 1 k-point): from 7.4 min to 13 min (spin-polarised) on 4 vCPUs (Intel Xeon), summing to 33 min.", "Its runs, timed or not, include those on the perfect crystal, and the semilocal search for the defect's structures."]}}